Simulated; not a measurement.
{"formula": "Rb2HgMnCl6", "space_group": "Fm-3m", "property": "effective masses", "method": {"name": "r²SCAN+U+rVV10 without spin–orbit coupling or phonons, as the bare bands' conductivity masses, averaged over each edge's carriers at 300 K", "program": "The DFT code and BoltzTraP2 26.3.1", "known_error": "We have no test on magnets, whose masses depend strongly on the functional and the U."}, "notes": ["The distance to the next band is the least at one k-point, among the states within 0.1 eV of the edge.", "The masses are averaged over magnetic domains.", "Spin–orbit coupling on its heavy atoms can change the masses markedly.", "The moments are held in their order, which a real crystal may have lost at 300 K. Another order, even of nearly the same energy, can halve or double a heavy mass.", "These masses can depend strongly on the U, and with the same U two codes differed by a quarter in one of our tests. Real carriers in such a crystal may hop as small polarons, which are left out.", "The remaining notes are on the crystal's structure and ground state.", "In our tests on five chlorides and bromides, the gap in r²SCAN with a U was up to 1.5 eV too narrow.", "r²SCAN+U+rVV10 can choose the wrong magnetic order, or give one to a crystal that really has none."], "caution": "Some of these results are doubtful; see the notes after them.", "structure": {"cell": {"a": 10.274}, "sites": [["Rb", "8c", 0.25, 0.25, 0.25], ["Hg", "4a", 0, 0, 0], ["Mn", "4b", 0.5, 0.5, 0.5], ["Cl", "24e", 0.2565, 0, 0]], "relaxed_in": "r²SCAN+U+rVV10 (U = 1.7 eV on Mn)", "starting_structure": "a calculated one from the Alexandria database"}, "values": {"electron_mass_mₑ": 0.32, "electron_density_of_states_mass_mₑ": 0.31, "effective_density_of_conduction_states_at_300_K_per_cm3": 4.4e+18, "distance_to_the_next_conduction_band_of_its_spin_eV": 1.42, "hole_mass_mₑ": 0.57, "hole_density_of_states_mass_mₑ": 1.4, "effective_density_of_valence_states_at_300_K_per_cm3": 3.9e+19, "distance_to_the_next_valence_band_of_its_spin_eV": 0.68}, "ground_state": {"method": "r²SCAN+U+rVV10", "program": "dft", "energy_above_hull_meV_per_atom": 24, "magnetic_order": "antiferromagnetic"}, "notes_on_the_results": {"notes": ["The gap of these bands, 1.04 eV, is well under HSE06's, 1.74, so their edges may be other states than the real ones, or have other shapes.", "The magnetic cell is twice as large as the crystal's primitive cell. That folds the bands, so the next band can be the same one, brought from another wavevector."]}, "run_times": {"this_property": ["r²SCAN+U+rVV10 single point with band energies, 7 runs (20 atoms, 72 k-points, spin-polarised): from 20 s (bands at 1 k-point) to 1.7 min (bands at 320 k-points) on 16 vCPUs, summing to 6.5 min.", "BoltzTraP2, band interpolation and Boltzmann transport (20 atoms, 4 bands, 263 irreducible k-points): 5 s on 4 vCPUs (AMD EPYC).", "Together these used 1.7 vCPU-hours."]}}